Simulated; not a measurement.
{"formula": "Ru3GaGe2", "space_group": "P4/mmm", "property": "electric field gradients and quadrupole couplings", "method": {"name": "r²SCAN", "program": "dft", "known_error": "In our tests on 74 crystals, 83 quadrupole couplings of various elements lay typically 10% from the measured ones, and within 25% four times in five, though small ones can be far off."}, "notes": ["The gradients are for atoms at rest. Vzz is the tensor's principal value of largest size. A coupling is the size of eQVzz/h, for the isotope's tabulated quadrupole moment Q (Stone, IAEA, INDC(NDS)-0833, 2021). A site's number counts its element's sites in the structure's order."], "caution": "Some of these results are doubtful; see the notes after them.", "values": {"sites": {"Ru1": {"Vzz_1e21_V_per_m2": -1.29, "asymmetry": 0.0, "isotope": "101Ru", "quadrupole_coupling_size_MHz": 14.3, "highest_NQR_line_MHz": 4.29}, "Ru2": {"Vzz_1e21_V_per_m2": 0.56, "asymmetry": 0.0, "isotope": "101Ru", "quadrupole_coupling_size_MHz": 6.18, "highest_NQR_line_MHz": 1.85}, "Ga": {"Vzz_1e21_V_per_m2": 0.71, "asymmetry": 0.0, "Vzz_axis": "along c", "isotope": "69Ga", "quadrupole_coupling_size_MHz": 2.92, "highest_NQR_line_MHz": 1.46}, "Ge": {"Vzz_1e21_V_per_m2": -0.28, "asymmetry": 0.0, "isotope": "73Ge", "quadrupole_coupling_size_MHz": 1.3, "highest_NQR_line_MHz": 0.217}}}, "structure": {"cell": {"a": 3.003, "c": 9.012}, "sites": [["Ru", "1a", 0, 0, 0], ["Ru", "2g", 0, 0, 0.3287], ["Ga", "1d", 0.5, 0.5, 0.5], ["Ge", "2h", 0.5, 0.5, 0.1704]], "relaxed_in": "r²SCAN", "starting_structure": "a calculated one from the Alexandria database"}, "ground_state": {"method": "r²SCAN", "program": "dft", "energy_above_hull_meV_per_atom": 8, "magnetic_order": "none"}, "notes_on_the_results": {"notes": ["By Löwdin's projections, Ga's p orbital along the axis of Vzz holds 0.71 electrons, and the two across it 0.73 each on average. These counts move charge from anions to cations, so they compare only between sites with like neighbours, and to about 0.03 electron. In our tests an imbalance of under 0.2 electron followed the gradient poorly.", "At Ru1, Ru2 and Ge, a coarser mesh of k-points may change the gradient by up to a quarter, or by 0.04 × 10²¹ V/m² where it is small."]}, "run_times": {"this_property": ["r²SCAN single point with electric field gradients (6 atoms, 4,704 k-points): 13 s on 16 vCPUs (AMD EPYC).", "r²SCAN single point with electric field gradients (6 atoms, 2,250 k-points): 26 s on 4 vCPUs (AMD EPYC).", "r²SCAN single point (6 atoms, 1,024 k-points): 16 s on 4 vCPUs (AMD EPYC).", "Together these used 6.3 vCPU-minutes."]}}